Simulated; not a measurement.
{"formula": "C12H9N3O2S", "space_group": "P-1", "property": "effective masses", "method": {"name": "r²SCAN+rVV10 without spin–orbit coupling or phonons, as the bare bands' conductivity masses, averaged over each edge's carriers at 300 K", "program": "The DFT code and BoltzTraP2 26.3.1"}, "notes": ["A carrier's mass is the harmonic mean over directions.", "The distance to the next band is the least at one k-point, among the states within 0.1 eV of the edge.", "Values are capped at 50 mₑ. A heavier mass is only rough, and the interpolation's noise can make it far too light.", "Coordinates of k are in the reciprocal axes of the conventional cell.", "The remaining notes are on the crystal's structure and ground state.", "In a crystal of molecules, the gap in r²SCAN+rVV10 was typically 35 to 45% narrower than by G₀W₀ in our tests."], "values": {"electron_mass_mₑ": 4.3, "electron_masses_by_direction_mₑ": {"at 3° from b": 1.5, "at 14° from a": 26, "normal to the ab plane": "over 50"}, "electron_density_of_states_mass_mₑ": 7.3, "effective_density_of_conduction_states_at_300_K_per_cm3": 5e+20, "conduction_bottom_at": "zone-boundary point k = (0.5, 0, 0.5)", "distance_to_the_next_conduction_band_eV": 0.44, "hole_mass_mₑ": 3.0, "hole_masses_by_direction_mₑ": {"at 18° from a": 1.7, "at 5° from b": 2.9, "at 6° from the normal to the ab plane": 20}, "hole_density_of_states_mass_mₑ": 3.4, "effective_density_of_valence_states_at_300_K_per_cm3": 1.6e+20, "valence_top_at": "zone-boundary point k = (0.5, 0, 0)", "distance_to_the_next_valence_band_eV": 0.17}, "structure": {"cell": {"a": 7.618, "b": 7.932, "c": 10.105, "alpha": 89.68, "beta": 68.98, "gamma": 73.73}, "sites": [["C", "2i", 0.0151, 0.2647, 0.4387], ["C", "2i", 0.0353, 0.1951, 0.5644], ["C", "2i", 0.1126, 0.7231, 0.3039], ["C", "2i", 0.1664, 0.1889, 0.3046], ["C", "2i", 0.1996, 0.0507, 0.5544], ["C", "2i", 0.2424, 0.599, 0.8814], ["C", "2i", 0.2595, 0.3387, 0.9574], ["C", "2i", 0.2686, 0.5838, 0.302], ["C", "2i", 0.278, 0.5269, 0.4317], ["C", "2i", 0.2896, 0.2033, 0.0545], ["C", "2i", 0.3233, 0.0465, 0.2976], ["C", "2i", 0.3391, 0.9781, 0.4231], ["H", "2i", 0.1, 0.7709, 0.2058], ["H", "2i", 0.1825, 0.5249, 0.7024], ["H", "2i", 0.212, -0.0015, 0.651], ["H", "2i", 0.2761, 0.0803, 0.0164], ["H", "2i", 0.3815, 0.5152, 0.2026], ["H", "2i", 0.4009, 0.4164, 0.4319], ["H", "2i", 0.4368, 0.1827, 0.0579], ["H", "2i", 0.4376, 0.9863, 0.1964], ["H", "2i", 0.4658, 0.8671, 0.4135], ["O", "2i", 0.1426, 0.2708, 0.1915], ["O", "2i", 0.2711, 0.5009, 0.9889], ["N", "2i", 0.1414, 0.5983, 0.5573], ["N", "2i", 0.2207, 0.4882, 0.793], ["N", "2i", 0.2281, 0.3256, 0.8414], ["S", "2i", 0.2389, 0.8074, 0.8757]], "relaxed_in": "r²SCAN+rVV10", "starting_structure": "a measured one from the Crystallography Open Database"}, "ground_state": {"method": "r²SCAN+rVV10", "program": "dft", "energy_above_hull_meV_per_atom": 283, "magnetic_order": "none"}, "notes_on_the_results": {"notes": ["The conduction band comes within 0.02 eV of its bottom at the zone-boundary point k = (0.5, 0, 0) too.", "Electrons, whose edge lies at the zone-boundary point k = (0.5, 0, 0.5): 1.52 mₑ at 3° from b, 26.3 at 14° from a and 130 normal to the ab plane, with a harmonic mean of 4.26. Their band comes within 0.02 eV of that edge at the zone-boundary point k = (0.5, 0, 0), where the gap counts as direct. Their density-of-states mass, with all bands and valleys, is 7.30 mₑ. At the edge's own wavevector, the next band lies 0.69 eV higher. Among the states within 0.1 eV of the edge, that vertical distance falls to about 0.44 eV.", "The remaining notes are on the crystal's structure and ground state.", "Its volume ends 6% smaller than in the measured structure from which it began. The calculation leaves out thermal and zero-point expansion."], "on_the_method": {"known_error": "We have no test on crystals of molecules or on bands as narrow as its electrons' and holes', whose masses depend strongly on the functional, and whose real carriers often hop as small polarons."}}, "run_times": {"this_property": ["r²SCAN+rVV10 single point with band energies, 6 runs (54 atoms, 18 k-points): from 17 s (bands at 1 k-point) to 2.8 min (bands at 320 k-points) on 16 vCPUs (Intel Xeon), summing to 7.0 min.", "BoltzTraP2, band interpolation and Boltzmann transport (54 atoms, 5 bands, 574 irreducible k-points): 5 s on 4 vCPUs (AMD EPYC).", "Together these used 1.9 vCPU-hours."]}}